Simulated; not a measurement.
{"formula": "Ca3Ni2", "space_group": "R-3", "property": "electric field gradients and quadrupole couplings", "method": {"name": "r²SCAN", "program": "our DFT code", "known_error": "In our tests on 74 crystals, 83 quadrupole couplings of various elements lay typically 10% from the measured ones, and within 25% four times in five, though small ones can be far off."}, "notes": ["The gradients are for atoms at rest. Vzz is the tensor's principal value of largest size. A coupling is the size of eQVzz/h, for the isotope's tabulated quadrupole moment Q (Stone, IAEA, INDC(NDS)-0833, 2021). A site's number counts its element's sites in the structure's order.", "The gradient at Ni is less sure than the known error says. In our repeats of gradients over 0.3 × 10²¹ V/m² that passed our other checks, our DFT code's and VASP's sizes differed by over a quarter at 17 of 48 sites of Ni and 12 of 44 of Ir, against 4% of all others."], "caution": "Some of these results are doubtful; see the notes after them.", "structure": {"cell": {"a": 8.919, "c": 16.074}, "sites": [["Ca", "3a", 0, 0, 0], ["Ca", "6c", 0, 0, 0.209], ["Ca", "18f", 0.0248, 0.2673, 0.594], ["Ni", "18f", 0.022, 0.5886, 0.5572]], "relaxed_in": "r²SCAN", "starting_structure": "a guess, made by putting other elements into another crystal's structure, and relaxing or resizing it with learned potentials"}, "values": {"sites": {"Ca1": {"Vzz_1e21_V_per_m2": 0.75, "asymmetry": 0.0, "Vzz_axis": "along c (towards a neighbouring Ca)", "isotope": "43Ca", "quadrupole_coupling_size_MHz": 0.744, "highest_NQR_line_MHz": 0.16}, "Ca2": {"Vzz_1e21_V_per_m2": 2.25, "asymmetry": 0.0, "Vzz_axis": "along c", "isotope": "43Ca", "quadrupole_coupling_size_MHz": 2.22, "highest_NQR_line_MHz": 0.476}, "Ca3": {"Vzz_1e21_V_per_m2": -1.15, "asymmetry": 0.52, "Vzz_axis": "at 12° to its shortest bond (to Ni)", "isotope": "43Ca", "quadrupole_coupling_size_MHz": 1.14, "highest_NQR_line_MHz": 0.237}, "Ni": {"Vzz_1e21_V_per_m2": -0.66, "asymmetry": 0.45, "isotope": "61Ni", "quadrupole_coupling_size_MHz": 2.59, "highest_NQR_line_MHz": 1.34}}}, "ground_state": {"method": "r²SCAN", "program": "our DFT code", "energy_above_hull_meV_per_atom": 83, "magnetic_order": "none"}, "notes_on_the_results": {"notes": ["At Ni, a coarser mesh of k-points may change the gradient by up to a quarter, or by 0.04 × 10²¹ V/m² where it is small.", "The remaining notes are on the crystal's structure and ground state.", "The crystal lies 83 meV per atom above another structure of this formula, one from our own calculations in space group C2/m."]}, "run_times": {"this_property": ["Our DFT code, r²SCAN single point with electric field gradients, 2 runs (15 atoms): 19 s (324 k-points) and 44 s (588 k-points) on 16 vCPUs (Intel Xeon)."]}}